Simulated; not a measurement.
{"formula": "LiRuF6", "space_group": "R-3", "property": "refractive index and optical absorption", "method": {"name": "r²SCAN by independent particles, moved to HSE06's gap, without excitons, local fields, phonons or spin–orbit coupling", "program": "dft", "known_error": "We have no test on magnets, and in our tests on 54 other crystals with direct gaps over 1.2 eV, it missed the refractive index measured below the gap by 3% on average."}, "notes": ["In a magnet one shift for all transitions is crude, and those within an ion's own shell, which colour many such crystals, are missing.", "The onsets share the error of HSE06's gap. In our one test on a magnet of a 4d or 5d metal HSE06's gap was about 2 eV wider than the measured one, and in 44 magnetic insulators of 3d metals it missed by 0.7 eV on average.", "The remaining notes are on the crystal's structure and ground state.", "r²SCAN can choose the wrong magnetic order, or give one to a crystal that really has none."], "caution": "Some of these results are doubtful; see the notes after them.", "structure": {"cell": {"a": 5.026, "c": 13.505}, "sites": [["Li", "3a", 0, 0, 0], ["Ru", "3b", 0, 0, 0.5], ["F", "18f", 0.0141, 0.3831, 0.2467]], "relaxed_in": "r²SCAN", "starting_structure": "a calculated one from the Materials Project"}, "values": {"refractive_index_at_long_wavelengths": 1.7, "electronic_permittivity": 2.9, "refractive_index_at_589_nm": 1.74, "refractive_index_at_589_nm_by_polarisation": {"across c": 1.74, "along c": 1.75}, "birefringence_at_long_wavelengths": 0.007, "birefringence_at_589_nm": 0.009, "abbe_number": 24, "onset_of_direct_absorption_at_1_per_μm_eV": 3.76, "onset_above_band_gap_eV": 0.13, "onset_of_direct_absorption_at_10_per_μm_eV": 3.9, "direct_absorption_at_589_nm_per_μm": 0, "efficiency_of_an_ideal_solar_cell_0.5_μm_thick_by_direct_absorption_percent": 0.4}, "ground_state": {"method": "r²SCAN", "program": "dft", "energy_above_hull_meV_per_atom": 0, "magnetic_order": "antiferromagnetic"}, "notes_on_the_results": {"notes": ["Every transition is moved up by 1.63 eV, which makes the least direct gap 3.71 eV, as in HSE06. The band gap in HSE06 is 3.63 eV, and without phonons nothing is absorbed between the two.", "The transition across r²SCAN's least direct gap is forbidden or nearly so: its Kane energy 2|p|²/m is under 0.01 eV. No transition at that point up to 3.0 eV higher has a mean Kane energy of 1 eV.", "Some polarisation reaches 1 per μm at 3.73 eV, and at 3.83 eV all of them do, a spread of 0.10 eV. By axis, it is first reached at 3.77 eV across c and 3.74 eV along c.", "Up to 11 eV, the mean ε₂, smoothed, has 5 peaks, of which the lowest in energy and the most prominent are 0.81 at 3.9 eV, 8.5 at 5.8 eV, 5.2 at 9.5 eV and 4.8 at 10.2 eV.", "The order of its spins splits polarisations that the given structure makes alike, so the spread of the onsets is unsure, and the birefringence may owe something to that order.", "The remaining notes are on the crystal's structure and ground state.", "Without a U, the gap in r²SCAN of a compound with moments on an open d shell can be several times too narrow.", "The ground state leaves out spin–orbit coupling, which is strong on Ru, and can change or remove the moments, and with them the order and any gap."]}, "run_times": {"this_property": ["HSE06 single point (16 atoms, 32 k-points, spin-polarised): 18 s on 16 vCPUs (AMD EPYC).", "r²SCAN single point with independent-particle optics, 2 runs (16 atoms, 216 k-points, spin-polarised): 26 s (1 k-point for the optics, 33 empty bands) and 36 min (55 empty bands) on 16 vCPUs (AMD EPYC).", "Together these used 9.8 vCPU-hours."]}}